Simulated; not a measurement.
{"material": "amorphous SiO₂/largely crystalline HfO₂ with an oxide layer of 75% Ta and 25% Pm", "family": "dipole layers between amorphous silica and largely crystalline hafnia", "design": {"dopant": "Pm", "codopant": "Ta", "share": 75}, "added_cations_1e14_per_cm2": {"Pm": 1.81, "Ta": 5.44}, "method": "Learned potentials made this structure. NEP89 quenched the two films, and PET-MAD relaxed them, and then, with every mass set to 25 u, melted the middle of the stack at 5000 K, held it at 3200 K for 4.5 ps, cooled it to 1400 K in 9 ps and then to 100 K, and relaxed it. r²SCAN in our DFT code at 500 eV (PAW, Γ point, dipole correction) then relaxed it for up to 12 steps, towards 0.12 eV/Å. Atoms tagged 0 stayed where the potentials put them, and those tagged 2 moved as one body. The undoped stacks' and crystalline oxides' values were calculated beforehand in our DFT code, with the same PAW files. A threshold shift is the vacuum step of a blank, which is the same stack with a layer of HfO₂, less this stack's. The learned potential is poor for open 4f shells, so it melted La in place of Pm, and only the DFT relaxation tells the two apart. There Pm is trivalent, with its 4f electrons held in the core, so their levels are left out of the gap.", "check_against_measurements": "This method missed its check: for six elements, differences between mean shifts were 0.32 V off, where 0.25 was allowed and predicting no change gives 0.44. That supports a large change's direction, and not its size. The other quantities are unchecked. No measured shift was compared for Pm.", "limits": "There is no silicon channel, gate metal or fixed charge, and the layer was put at the interface by hand. The potentials have no explicit long-range electrostatics. PET-MAD's energies favour large dipoles more than r²SCAN's do, so it probably exaggerates differences between layers. The slab's free faces can set its gap. The melt's height is fixed by an assumed volume for each oxide, which the added thickness mostly repeats.", "note": "This is one small glass. Its step scatters from glass to glass by 0.6 to 1.2 V, depending on the layer, so only the mean of many is a prediction. A state's shares are as our DFT code divides it among the atoms, and another division would give other shares.", "caution": "Some of these results are doubtful; see the notes after them.", "zero_of_the_shifts": "The blank only adds HfO₂ to HfO₂, which should shift nothing, yet its vacuum step lies 0.26 ± 0.05 V from that of the stack with no layer, for an unknown cause. So the zero of these shifts is unsure by about that much, and those from the blank were mostly more negative than the measured ones. This layer's mean shift is negative from the blank and positive from the stack with no layer, so the calculation doesn't show which way it moves a threshold.", "threshold_shift_of_all_cells_V": {"mean": -0.23, "standard_error": 0.068, "cells": 128, "mean_from_the_stack_with_no_layer": 0.035}, "r2SCAN": {"vacuum_step_hafnia_less_silica_eV": -1.4, "slab_gap_eV": 3.815, "highest_filled_state_shares": {"O": 0.95, "Si": 0.0, "Hf": 0.03, "Pm": 0.0, "Ta": 0.02}, "lowest_empty_state_shares": {"O": 0.37, "Si": 0.0, "Hf": 0.18, "Pm": 0.0, "Ta": 0.45}, "threshold_shift_V": -0.29, "largest_force_left_eV_per_angstrom": 0.107, "dopants": {"Pm": {"effective_coordination_number": 4.54, "oxygen_bond_angstrom": 2.285, "share_of_its_oxygens_on_Si": 0.5, "share_of_its_oxygens_on_Hf": 0.2}, "Ta": {"effective_coordination_number": 4.95, "oxygen_bond_angstrom": 1.944, "share_of_its_oxygens_on_Si": 0.11, "share_of_its_oxygens_on_Hf": 0.79}}, "Si_O_Si_bridges": 45, "oxygens_on_one_Si": 6, "O_O_bonds": 0}, "structure_from_the_learned_potentials": {"cell_angstrom": [10.5, 10.5, 30.0], "elements": "O O O O O O O O O Si O O Si Si O Si Si Si O O O O O O O Si O O O O O Si O O O O O O O O O O Si Si Si O Si O O O Si O O O Si Si O O Si Si Si O Si O Si Si O O Si O Si Si O Hf O O O O O O O Hf Hf O O O Hf Hf O Hf O O O Hf Hf O Hf O O O Hf O O O O O O Hf O O O O Hf O O Hf O Hf Hf O O O O Hf O Hf O O O O O Hf O Hf Hf O Hf Hf O Hf O Hf O O O O Pm O O O O O O O Ta Ta O Pm O Ta O O Ta O Ta O O Ta O O", "tags": "10010001001010111010110111011000110111100011001000000010111011111011000022212112122111212112221111111212121121222111112212211211122222122122212211111111111111111111111111", "positions_angstrom": [[2.542, 2.366, 10.631], [7.977, 2.748, 7.066], [0.426, 9.484, 7.648], [2.155, 6.782, 12.074], [2.584, 2.646, 5.938], [4.185, 0.449, 6.4], [9.515, 9.741, 5.462], [1.53, 5.516, 10.006], [2.039, 4.202, 7.965], [7.746, 1.691, 8.262], [5.727, 9.927, 13.283], [6.371, 1.012, 7.805], [2.337, 1.042, 9.696], [0.568, 9.525, 6.022], [3.714, 4.093, 12.347], [5.252, 4.788, 9.77], [0.874, 6.281, 11.247], [9.56, 9.828, 8.436], [5.943, 10.144, 10.696], [1.297, 8.131, 5.525], [8.4, 5.947, 10.462], [3.572, 0.073, 9.915], [8.597, 4.931, 5.825], [8.203, 8.125, 12.041], [7.748, 2.147, 9.817], [8.736, 5.248, 11.92], [0.085, 3.268, 6.437], [8.216, 3.026, 14.435], [5.568, 5.487, 11.217], [8.351, 9.051, 7.681], [9.152, 0.88, 8.266], [5.559, 10.349, 7.058], [4.655, 1.585, 12.126], [0.076, 7.562, 10.734], [2.138, 6.81, 7.7], [1.056, 0.373, 10.424], [9.255, 9.519, 9.97], [7.274, 1.301, 12.227], [8.284, 3.716, 11.743], [9.245, 4.48, 8.408], [2.243, 1.184, 8.091], [7.773, 6.522, 7.776], [9.49, 8.628, 11.288], [3.4, 7.797, 12.005], [9.147, 3.828, 6.9], [1.614, 5.299, 5.642], [3.93, 2.796, 11.353], [8.038, 7.598, 5.439], [1.598, 0.23, 5.689], [6.657, 4.666, 9.035], [1.607, 3.85, 6.446], [4.051, 5.562, 8.958], [10.165, 6.702, 6.805], [6.602, 9.758, 5.918], [8.29, 2.174, 11.341], [1.216, 6.734, 6.365], [2.366, 0.799, 18.546], [10.364, 5.341, 12.085], [4.741, 9.494, 9.839], [2.69, 1.112, 6.522], [4.8, 5.282, 12.64], [0.89, 4.194, 14.971], [5.877, 0.483, 12.113], [1.34, 0.797, 13.264], [0.437, 0.498, 11.925], [8.066, 5.465, 8.956], [4.837, 3.264, 10.095], [4.137, 8.147, 10.585], [8.619, 6.443, 6.403], [5.19, 9.317, 8.29], [2.451, 5.576, 8.713], [8.099, 9.102, 6.069], [5.499, 4.047, 22.744], [4.03, 7.548, 24.131], [2.734, 2.301, 24.506], [3.981, 9.161, 20.437], [5.176, 9.297, 24.557], [6.593, 6.257, 20.868], [7.995, 3.146, 18.609], [8.029, 4.049, 22.554], [6.97, 2.176, 20.943], [6.616, 5.797, 23.034], [1.365, 2.301, 23.031], [2.198, 2.317, 20.81], [4.09, 6.607, 19.949], [6.537, 5.066, 18.406], [1.366, 9.299, 23.029], [8.935, 5.0, 18.078], [10.427, 2.297, 24.558], [2.748, 0.309, 20.44], [2.13, 8.044, 18.369], [2.735, 9.302, 24.504], [2.733, 5.804, 24.505], [4.029, 0.548, 24.134], [0.124, 1.264, 18.109], [1.692, 6.397, 16.55], [2.967, 4.134, 20.406], [7.392, 0.18, 18.618], [8.77, 5.212, 20.107], [8.73, 8.498, 16.557], [3.277, 1.696, 16.933], [2.78, 7.549, 22.546], [1.468, 9.396, 20.895], [5.174, 5.797, 24.556], [4.392, 5.787, 16.954], [7.984, 5.8, 24.51], [4.912, 3.914, 19.883], [7.039, 4.061, 20.25], [0.249, 4.05, 22.744], [6.583, 9.196, 20.944], [0.25, 7.55, 22.744], [10.428, 9.299, 24.557], [9.28, 7.549, 24.136], [6.632, 0.035, 16.214], [9.16, 1.56, 16.717], [3.605, 7.545, 17.006], [7.23, 7.79, 18.877], [2.4, 7.607, 20.328], [4.028, 4.047, 24.134], [8.03, 0.549, 22.552], [0.193, 4.202, 17.749], [7.986, 2.301, 24.511], [8.031, 7.548, 22.552], [7.184, 1.686, 17.26], [1.695, 5.755, 20.836], [6.617, 2.3, 23.036], [0.886, 9.201, 15.416], [5.044, 8.539, 18.15], [9.204, 9.133, 20.559], [2.779, 0.55, 22.548], [5.501, 0.55, 22.744], [9.282, 0.548, 24.135], [0.251, 0.549, 22.74], [1.365, 5.801, 23.03], [0.166, 8.161, 17.186], [5.176, 2.298, 24.561], [6.617, 9.299, 23.034], [8.27, 0.389, 20.433], [5.503, 7.548, 22.743], [9.279, 4.048, 24.138], [7.985, 9.302, 24.509], [8.524, 7.313, 20.353], [2.777, 4.05, 22.55], [10.427, 5.8, 24.559], [6.316, 3.562, 16.294], [3.299, 0.573, 15.338], [6.676, 7.965, 13.658], [9.857, 1.42, 19.902], [9.767, 6.917, 18.552], [6.181, 7.773, 15.935], [8.373, 5.403, 16.158], [10.276, 9.594, 12.34], [1.308, 2.171, 16.635], [4.441, 6.891, 12.92], [7.324, 4.509, 14.893], [4.977, 4.196, 17.775], [9.796, 1.681, 11.832], [10.36, 2.231, 14.682], [2.92, 9.159, 12.696], [5.531, 7.917, 19.972], [3.433, 8.406, 15.261], [8.043, 5.696, 13.323], [2.364, 9.738, 14.447], [3.463, 3.552, 16.163], [6.999, 8.912, 17.124], [2.844, 4.085, 18.417], [5.062, 2.118, 17.846], [1.711, 4.489, 16.583], [5.656, 4.945, 13.945], [0.081, 9.859, 18.043]]}, "structure_after_r2SCAN": {"cell_angstrom": [10.5, 10.5, 30.0], "elements": "O O O O O O O O O Si O O Si Si O Si Si Si O O O O O O O Si O O O O O Si O O O O O O O O O O Si Si Si O Si O O O Si O O O Si Si O O Si Si Si O Si O Si Si O O Si O Si Si O Hf O O O O O O O Hf Hf O O O Hf Hf O Hf O O O Hf Hf O Hf O O O Hf O O O O O O Hf O O O O Hf O O Hf O Hf Hf O O O O Hf O Hf O O O O O Hf O Hf Hf O Hf Hf O Hf O Hf O O O O Pm O O O O O O O Ta Ta O Pm O Ta O O Ta O Ta O O Ta O O", "tags": "10010001001010111010110111011000110111100011001000000010111011111011000022212112122111212112221111111212121121222111112212211211122222122122212211111111111111111111111111", "positions_angstrom": [[2.588, 2.448, 10.6], [7.977, 2.748, 7.066], [0.426, 9.484, 7.648], [2.232, 6.655, 12.049], [2.584, 2.646, 5.938], [4.185, 0.449, 6.4], [9.515, 9.741, 5.462], [1.434, 5.658, 9.928], [2.039, 4.202, 7.965], [7.746, 1.691, 8.262], [5.525, 9.947, 13.249], [6.371, 1.012, 7.805], [2.323, 1.097, 9.703], [0.568, 9.525, 6.022], [3.839, 4.124, 12.432], [5.263, 4.826, 9.777], [0.871, 6.23, 11.311], [9.56, 9.828, 8.436], [5.893, 10.206, 10.67], [1.297, 8.131, 5.525], [8.454, 6.013, 10.418], [3.49, 0.042, 9.931], [8.597, 4.931, 5.825], [8.027, 8.48, 12.008], [7.736, 2.155, 9.819], [8.79, 5.25, 11.826], [0.085, 3.268, 6.437], [8.616, 3.388, 14.393], [5.566, 5.587, 11.187], [8.351, 9.051, 7.681], [9.152, 0.88, 8.266], [5.559, 10.349, 7.058], [4.598, 1.593, 12.136], [-0.015, 7.542, 11.224], [2.138, 6.81, 7.7], [0.994, 0.542, 10.432], [9.404, 9.422, 9.95], [7.217, 1.333, 12.247], [8.068, 3.811, 11.732], [9.245, 4.48, 8.408], [2.243, 1.184, 8.091], [7.773, 6.522, 7.776], [9.452, 8.769, 11.417], [3.372, 7.79, 11.981], [9.147, 3.828, 6.9], [1.614, 5.299, 5.642], [3.954, 2.848, 11.381], [8.038, 7.598, 5.439], [1.598, 0.23, 5.689], [6.657, 4.666, 9.035], [1.607, 3.85, 6.446], [4.051, 5.562, 8.958], [10.165, 6.702, 6.805], [6.602, 9.758, 5.918], [8.209, 2.246, 11.366], [1.216, 6.734, 6.365], [2.802, 1.432, 18.386], [10.422, 5.077, 11.959], [4.703, 9.511, 9.831], [2.69, 1.112, 6.522], [4.893, 5.362, 12.652], [1.21, 4.675, 14.805], [5.825, 0.503, 12.104], [1.415, 1.075, 13.18], [0.406, 0.701, 11.942], [8.066, 5.465, 8.956], [4.891, 3.306, 10.151], [4.135, 8.145, 10.575], [8.619, 6.443, 6.403], [5.19, 9.317, 8.29], [2.451, 5.576, 8.713], [8.099, 9.102, 6.069], [5.873, 4.682, 22.573], [4.404, 8.183, 23.96], [3.108, 2.936, 24.335], [4.388, 9.786, 20.226], [5.55, 9.932, 24.386], [6.931, 6.904, 20.675], [8.397, 3.737, 18.467], [8.403, 4.684, 22.383], [7.317, 2.787, 20.778], [6.99, 6.432, 22.863], [1.739, 2.936, 22.86], [2.534, 2.943, 20.632], [4.438, 7.258, 19.608], [6.894, 5.613, 18.259], [1.74, 9.934, 22.858], [9.36, 5.56, 17.931], [10.801, 2.932, 24.387], [3.175, 0.942, 20.273], [2.419, 8.614, 18.243], [3.109, 9.937, 24.332], [3.107, 6.438, 24.334], [4.403, 1.182, 23.963], [0.562, 1.982, 18.019], [2.147, 6.81, 16.449], [3.312, 4.748, 20.234], [7.754, 0.794, 18.462], [9.119, 5.828, 19.953], [9.152, 9.276, 16.513], [3.717, 2.161, 16.696], [3.154, 8.184, 22.375], [1.882, 10.045, 20.72], [5.548, 6.432, 24.385], [4.887, 6.317, 16.726], [8.358, 6.435, 24.339], [5.254, 4.518, 19.763], [7.409, 4.669, 20.078], [0.623, 4.685, 22.573], [6.975, 9.782, 20.764], [0.624, 8.185, 22.572], [10.802, 9.934, 24.386], [9.654, 8.184, 23.965], [6.968, 0.684, 16.03], [9.614, 2.136, 16.597], [3.911, 7.955, 16.96], [7.595, 8.421, 18.666], [2.784, 8.241, 20.18], [4.402, 4.682, 23.963], [8.404, 1.184, 22.381], [0.577, 4.617, 17.641], [8.36, 2.936, 24.34], [8.405, 8.183, 22.381], [7.625, 2.268, 17.102], [2.079, 6.397, 20.682], [6.991, 2.934, 22.865], [1.333, 9.64, 15.36], [5.422, 9.132, 17.89], [9.584, 9.746, 20.36], [3.153, 1.184, 22.377], [5.875, 1.184, 22.573], [9.656, 1.183, 23.964], [0.625, 1.184, 22.569], [1.739, 6.436, 22.859], [0.52, 8.872, 17.139], [5.55, 2.933, 24.39], [6.991, 9.934, 22.863], [8.651, 1.01, 20.264], [5.877, 8.183, 22.572], [9.653, 4.683, 23.967], [8.359, 9.936, 24.338], [8.869, 7.941, 20.164], [3.151, 4.684, 22.379], [10.801, 6.434, 24.388], [6.668, 4.034, 16.196], [3.642, 1.044, 15.087], [6.556, 8.006, 13.52], [10.222, 2.068, 19.789], [10.118, 7.49, 18.385], [6.78, 8.307, 15.693], [8.75, 5.816, 16.002], [10.219, 9.825, 12.388], [1.752, 2.676, 16.418], [4.438, 6.953, 12.936], [7.698, 4.877, 14.784], [5.325, 4.721, 17.654], [9.746, 1.873, 11.845], [10.771, 2.666, 14.585], [2.817, 9.145, 12.63], [5.913, 8.544, 19.731], [3.865, 8.819, 15.212], [8.258, 5.981, 13.17], [2.777, 10.068, 14.322], [3.855, 4.055, 16.02], [7.361, 9.548, 16.9], [3.238, 4.732, 18.254], [5.407, 2.66, 17.736], [2.076, 4.926, 16.404], [5.926, 5.208, 13.862], [0.508, 10.574, 17.965]]}, "notes_on_the_results": {"known_limit": "Where our DFT code holds a lanthanide's 4f shell in the core, it uses pslibrary's PAW files with an added f projector. That projector was set by agreement with VASP, so a repeat in VASP isn't wholly independent. "}, "run_times": ["melt and quench of 2 cells with the learned potential PET-MAD, 64 runs (170 atoms): 2,063 to 6,745 s each on 4 vCPUs (AMD EPYC, Intel Xeon).", "r²SCAN relaxation in our DFT code, 128 runs (170 atoms): 132 to 729 s each on 16 vCPUs (AMD EPYC, Intel Xeon).", "HSE06 single point in our DFT code, 4 runs (170 atoms): 686 to 1,830 s each on 16 vCPUs (AMD EPYC, Intel Xeon)."]}